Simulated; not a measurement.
{"material": "amorphous Hf₃₈Zr₃₆Ta₂₆ oxide", "family": "amorphous high-κ oxides", "design": {"base": "Zr", "second": "Ta", "second_percent": 26, "third": "Hf", "third_percent": 38, "fourth": null, "fourth_percent": 0, "nitrogen": 0}, "nominal_atomic_percent": {"Hf": 12.14, "O": 68.05, "Ta": 8.31, "Zr": 11.5}, "method": "The learned potential PET-MAD-S 1.6 cooled 6 melts of about 98 atoms (starting temperature 4300 to 4500 K) at 94 to 99 K/ps, with its pressure corrected to DFT's, to 45% of their starting temperature, and then to 300 K in a few ps. r²SCAN+rVV10 then relaxed each glass's atoms and volume at 0 K. Springs kept the hot anions from pairing. So fast a quench leaves more disorder than a real glass has, and the composition may really crystallise or unmix. VASP then calculated the cells in r²SCAN+rVV10 at one k-point, without spin. A cell counts as relaxed if no force is over 0.15 eV/Å. A learned potential proposes how the ions follow a strain or a field, and directions in which it slides are pinned. That can leave one cell's modulus a fifth too high. The moduli are Voigt's averages, an upper bound. Neighbours are counted within 1.32 times the cation's usual distance to its three nearest anions, and their means are over the cations. The mean bond length averages each kind of bond's median. The formation energy is from the elements' crystals and molecules, whose runs had their own cutoff and k-meshes, with no correction. The electrons' responses are plain r²SCAN's. The spectrum is of independent electrons on a finer mesh, with the empty bands raised by HSE06's shift. Tauc's line is fitted where α is 30,000 to 200,000 per cm, and no gap is given where it ends well below the cells' lowest transitions. The index is at 633 nm, from ε∞ in a finite field, with that spectrum's dispersion.", "check_against_measurements": {"summary": "Against measurements on dense films and bulk glasses of oxides and oxynitrides, this method's mean error, and its root-mean-square error in a change, were: density 1% low and 5% (45 cases); Young's modulus 18% low and 21% (29 cases); index 1% high and 3% (34 cases); dielectric constant κ 3% low and 37% (76 cases); Tauc gap 13% low and 23% (31 cases, and 1 with no value). Over amorphous materials of all sorts, they were 1% high and 2% for 50 bond lengths, and 1% high and 13% for 53 coordination numbers. No formation energy or thermal conductivity was compared.", "properties": {"density": {"bar": "met", "least_change_taken_as_resolved": "12%"}, "Young's modulus": {"bar": "missed, with an error in a change of 21% (23% among films), against a bar of 11% and 64% for predicting no change", "least_change_taken_as_resolved": "26%"}, "refractive index": {"bar": "missed, with an error in a change of 4.1% among films, against a bar of 3.5% and 19% for predicting no change", "least_change_taken_as_resolved": "7%"}, "dielectric constant κ": {"bar": "missed, with an error in a change of 37% (45% among films), against a bar of 15% and 90% for predicting no change", "least_change_taken_as_resolved": "57%"}, "Tauc gap": {"bar": "missed, with an error in a change of 23%, against a bar of 9% and 39% for predicting no change", "least_change_taken_as_resolved": "26%"}, "mean bond length": {"bar": "missed, with an error in a change of 2.7% among films, against a bar of 2% and 22% for predicting no change", "least_change_taken_as_resolved": "4%"}, "mean coordination number": {"bar": "missed, with an error in a change of 13% (15% among films), against a bar of 10% and 69% for predicting no change", "least_change_taken_as_resolved": "17%"}}}, "known_limit": "In the comparison with measurements, five of nine films with much La or Zr had a calculated κ of 1.6 to 1.8 times the measured one, though two of LaLuO₃ had a third too little. So a rise in κ that comes from adding either may not be real.", "density_g_per_cm3": {"mean": 7.752, "standard_error": 0.06, "cells": 6}, "youngs_modulus_gpa": {"mean": 127.391, "standard_error": 5.256, "cells": 6}, "refractive_index": {"mean": 2.159, "standard_error": 0.009, "cells": 4}, "static_dielectric_constant": {"mean": 21.614, "standard_error": 0.829, "cells": 4}, "tauc_gap_ev": {"mean": 4.808, "standard_error": 0.059, "cells": 4}, "mean_coordination": {"mean": 6.335, "standard_error": 0.052, "cells": 6}, "mean_bond_length_angstrom": {"mean": 2.086, "standard_error": 0.003, "cells": 6}, "formation_energy_ev_per_atom": {"mean": -3.505, "standard_error": 0.008, "cells": 6}, "reuss_lower_bound_on_youngs_modulus_gpa": 113.24, "neighbours": {"Hf": {"O": {"number": 6.472, "median_distance_angstrom": 2.109}}, "O": {"Hf": {"number": 1.165, "median_distance_angstrom": 2.109}, "Ta": {"number": 0.72, "median_distance_angstrom": 1.984}, "Zr": {"number": 1.092, "median_distance_angstrom": 2.128}}, "Ta": {"O": {"number": 6.0, "median_distance_angstrom": 1.984}}, "Zr": {"O": {"number": 6.426, "median_distance_angstrom": 2.128}}}, "spectrum": {"note": "Near and below the gap it includes the defect states that so fast a quench leaves.", "photon_energy_ev": [3.8, 4.3, 4.8, 5.3, 5.8, 6.3, 6.8, 7.3, 7.8], "epsilon_2": [0.0, 0.001, 0.057, 0.396, 1.377, 2.9, 4.356, 5.321, 5.586]}, "notes_on_the_results": {"remarks": ["HSE06's highest filled and lowest empty levels at Γ, which may be a defect's, lie 4.43, 4.55, 4.84, 4.74 eV apart in the cells. It puts the six levels on each side of the gap 1.09 eV further apart, on average, than r²SCAN does.", "Tauc's line is fitted to the cells' mean r²SCAN spectrum of independent electrons, raised by that much, where α is 30,000 to 200,000 cm⁻¹. α first reaches 10,000 cm⁻¹ at 5.00 eV and 100,000 cm⁻¹ at 5.65 eV.", "The cells' own indices are 2.186, 2.156, 2.150, 2.145, and those cells' mean density is 7.796 g/cm³."]}, "run_times": ["melt and quench on the learned potential PET-MAD-S 1.6 (with VASP's single points, to correct its pressure), 6 runs (97 to 100 atoms): 5,055 to 9,411 s each on 4 vCPUs (AMD EPYC).", "r²SCAN+rVV10 relaxation in VASP, 6 runs (97 to 100 atoms): 232 to 2,013 s each on 16 vCPUs (AMD EPYC, Intel Xeon).", "r²SCAN response to a field in VASP, 4 runs (97 to 100 atoms): 1,619 to 1,820 s each on 16 vCPUs (AMD EPYC).", "r²SCAN+rVV10 force constants in VASP, 4 runs (97 to 100 atoms): 582 to 664 s each on 16 vCPUs (AMD EPYC, Intel Xeon).", "r²SCAN+rVV10 elastic constants in VASP, 6 runs (97 to 100 atoms): 553 to 1,333 s each on 16 vCPUs (AMD EPYC).", "HSE06 levels in VASP, 4 runs (97 to 100 atoms): 284 to 417 s each on 16 vCPUs (AMD EPYC).", "r²SCAN optical spectrum in VASP, 4 runs (97 to 100 atoms): 397 to 1,134 s each on 16 vCPUs (AMD EPYC)."]}